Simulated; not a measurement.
{"formula": "BaMnO2Se", "space_group": "Cmcm", "property": "band gap", "method": {"name": "HSE06, without phonons or spin–orbit coupling", "program": "dft", "known_error": "In our tests on 44 magnetic insulators of 3d metals, HSE06 missed the measured gap, mostly an edge of absorption, by 0.7 eV on average, and was usually too wide."}, "notes": ["Whether the gap is direct is judged in the zone of the magnetic cell, which is twice as large as the crystal's primitive cell and folds its bands.", "The remaining notes are on the crystal's structure and ground state.", "r²SCAN can choose the wrong magnetic order, or give one to a crystal that really has none."], "caution": "The crystal's structure or ground state is in some doubt; see the notes after the results.", "values": {"band_gap_eV": 1.3, "gap_type": "direct", "least_direct_gap_eV": 1.3}, "structure": {"cell": {"a": 6.229, "b": 12.213, "c": 5.433}, "sites": [["Ba", "4c", 0, 0.1302, 0.25], ["Mn", "4c", 0, 0.5194, 0.25], ["O", "8e", 0.2977, 0, 0], ["Se", "4c", 0, 0.7141, 0.25]], "relaxed_in": "r²SCAN", "starting_structure": "a calculated one from the Alexandria database"}, "ground_state": {"method": "r²SCAN", "program": "dft", "energy_above_hull_meV_per_atom": 99, "band_gap_eV": 0.71, "magnetic_order": "antiferromagnetic"}, "notes_on_the_results": {"notes": ["The remaining notes are on the crystal's structure and ground state.", "The crystal's relaxation moved far from the starting structure."]}, "run_times": {"this_property": ["HSE06 single point with band energies (20 atoms, 24 k-points, bands at 3 k-points, spin-polarised): 64 s on 16 vCPUs (AMD EPYC)."]}}